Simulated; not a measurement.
{"formula": "CaSc2In3", "space_group": "P4/mmm", "property": "electric field gradients and quadrupole couplings", "method": {"name": "r²SCAN", "program": "dft", "known_error": "In our tests on 74 crystals, 83 quadrupole couplings of various elements lay typically 10% from the measured ones, and within 25% four times in five, though small ones can be far off."}, "notes": ["The gradients are for atoms at rest. Vzz is the tensor's principal value of largest size. A coupling is the size of eQVzz/h, for the isotope's tabulated quadrupole moment Q (Stone, IAEA, INDC(NDS)-0833, 2021). A site's number counts its element's sites in the structure's order.", "Spin–orbit coupling is left out, which can move the gradients at and beside In. In our tests it moved some heavy elements' by next to nothing, and Bi's in Bi₂Se₃ by over half."], "caution": "Some of these results are doubtful; see the notes after them.", "structure": {"cell": {"a": 3.619, "c": 11.062}, "sites": [["Ca", "1a", 0, 0, 0], ["Sc", "2g", 0, 0, 0.3434], ["In", "1d", 0.5, 0.5, 0.5], ["In", "2h", 0.5, 0.5, 0.1889]], "relaxed_in": "r²SCAN", "starting_structure": "a calculated one from the Alexandria database"}, "values": {"sites": {"Ca": {"Vzz_1e21_V_per_m2": -0.63, "asymmetry": 0.0, "isotope": "43Ca", "quadrupole_coupling_size_MHz": 0.621, "highest_NQR_line_MHz": 0.133}, "Sc": {"Vzz_1e21_V_per_m2": 0.89, "asymmetry": 0.0, "isotope": "45Sc", "quadrupole_coupling_size_MHz": 4.73, "highest_NQR_line_MHz": 1.01}, "In1": {"Vzz_1e21_V_per_m2": 1.86, "asymmetry": 0.0, "Vzz_axis": "along c (towards a neighbouring In)", "isotope": "115In", "quadrupole_coupling_size_MHz": 34.7, "highest_NQR_line_MHz": 5.78}, "In2": {"Vzz_1e21_V_per_m2": -1.1, "asymmetry": 0.0, "Vzz_axis": "along c (towards a neighbouring In)", "isotope": "115In", "quadrupole_coupling_size_MHz": 20.6, "highest_NQR_line_MHz": 3.43}}}, "ground_state": {"method": "r²SCAN", "program": "dft", "energy_above_hull_meV_per_atom": 42, "magnetic_order": "none"}, "notes_on_the_results": {"notes": ["At In2, a coarser mesh of k-points changes the gradient by 7%.", "By Löwdin's projections, In1's p orbital along the axis of Vzz holds 0.80 electrons, and the two across it 0.85 each on average; In2's p orbital along the axis of Vzz holds 0.84 electrons, and the two across it 0.81 each on average. These counts move charge from anions to cations, so they compare only between sites with like neighbours, and to about 0.03 electron. In our tests an imbalance of under 0.2 electron followed the gradient poorly.", "At Ca and Sc, a coarser mesh of k-points may change the gradient by up to a quarter, or by 0.04 × 10²¹ V/m² where it is small.", "The remaining notes are on the crystal's structure and ground state.", "Started from a learned potential's guess instead, DFT relaxes the crystal into another form, with space group P4/mmm and 23.82 Å³ per atom, which is 13 meV per atom lower, and which the energy above the hull doesn't count."]}, "run_times": {"this_property": ["r²SCAN single point with electric field gradients (6 atoms, 2,560 k-points): 9 s on 16 vCPUs (AMD EPYC).", "r²SCAN single point with electric field gradients (6 atoms, 1,296 k-points): 24 s on 4 vCPUs (AMD EPYC).", "r²SCAN single point (6 atoms, 588 k-points): 14 s on 4 vCPUs (AMD EPYC).", "Together these used 4.9 vCPU-minutes."]}}